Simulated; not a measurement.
{"formula": "PdCrSbO6", "space_group": "P4_2nm", "property": "surface energy and band edges", "of": {"face": "(1 0 1)", "terminations": ["O, with Cr at 0.11 Å, O at 0.22 Å, O at 1.35 Å and Sb at 1.47 Å beneath it as cut", "O, with Pd at 0.11 Å, O at 0.20 Å, O at 1.37 Å and Sb at 1.48 Å beneath it as cut"]}, "method": {"name": "r²SCAN+U (U = 1 eV on Cr) on a slab, with HSE06 for the band edges that are marked so", "program": "dft"}, "notes": ["The cut breaks 8.5 Cr–O (1.96 to 1.97 Å) and 8.5 Pd–O (1.99 to 2.00 Å) bonds per nm², for the two new faces together.", "The slab's two sides differ, so its energy and stress are their means, and any pair of numbers is in the order of the terminations.", "With a U, the d or f electrons at a face may have several states, and no other was sought.", "The slab is bare and stoichiometric. A learned potential (PET-OMat) chose its cut and starting positions, from which r²SCAN+U relaxed it, with its middle held.", "The values leave out spin–orbit coupling.", "The remaining notes are on the crystal's structure and ground state.", "In our tests on oxides, the gap in r²SCAN with a U missed measured ones by 0.5 eV on average, and was about as often too wide as too narrow.", "r²SCAN+U can choose the wrong magnetic order, or give one to a crystal that really has none."], "caution": "Some of these results are doubtful; see the notes after them.", "values": {"mean_surface_energy_J_per_m2": null, "ionisation_energy_eV": null, "electron_affinity_eV": null}, "structure": {"cell": {"a": 4.572, "c": 9.241}, "sites": [["Pd", "2a", 0, 0, 0], ["Cr", "2a", 0, 0, 0.333], ["Sb", "2a", 0, 0, 0.6658], ["O", "4c", 0.1925, 0.1925, 0.1689], ["O", "4c", 0.1924, 0.1924, 0.4993], ["O", "4c", 0.1946, 0.1946, 0.8315]], "relaxed_in": "r²SCAN+U (U = 1 eV on Cr)", "starting_structure": "a calculated one from the Alexandria database", "slab": {"atoms": 180, "thickness_A": 20.5, "surface_cell": {"a": 9.14, "b": 10.31, "gamma": 90.0}}}, "ground_state": {"method": "r²SCAN+U", "program": "dft", "energy_above_hull_meV_per_atom": 7, "magnetic_order": "antiferromagnetic"}, "notes_on_the_results": {"notes": ["The slab, or the cell that it's set against, may not have kept the crystal's state of spins and orbitals, since the slab has under a quarter of that cell's gap. So its figures are unreliable, and none is given as a value."], "on_the_method": {"known_error": "None applies, since it gives no value."}}, "run_times": {"this_property": ["The learned potential PET-OMat, first guess at the structure, which DFT may not use (36 atoms): 10 s on 4 vCPUs (AMD EPYC).", "The learned potential PET-OMat, screening and relaxations of candidate slabs, 6 runs: from 9 s (at most 96 atoms) to 9.3 min (at most 200 atoms, 9 faces) on 16 vCPUs (AMD EPYC), summing to 20 min.", "r²SCAN+U relaxation in a fixed cell, 5 runs (spin-polarised, cell with vacuum): from 3.7 min (108 atoms, 9 k-points, 7 steps) to 9.8 min (180 atoms, 9 k-points, 6 steps) on 16 vCPUs (AMD EPYC), summing to 31 min.", "r²SCAN+U relaxation in a fixed cell, 2 runs (spin-polarised, cell with vacuum): 8.1 min (216 atoms, 8 k-points, 7 steps) and 29 min (180 atoms, 16 k-points, 5 steps) on 32 vCPUs (Intel Xeon).", "r²SCAN+U single point, 13 runs (spin-polarised): from 38 s (36 atoms, 96 k-points) to 11 min (216 atoms, 10 k-points, cell with vacuum) on 16 vCPUs (AMD EPYC), summing to 54 min.", "r²SCAN+U single point, 3 runs (180 atoms, 36 k-points, spin-polarised, cell with vacuum): 9.3 to 13 min each on 32 vCPUs (AMD EPYC), summing to 32 min.", "r²SCAN+U single point with band energies, 3 runs (spin-polarised): from 18 s (36 atoms, 75 k-points, bands at 1 k-point) to 19 min (216 atoms, 10 k-points, bands at 10 k-points, cell with vacuum) on 16 vCPUs (AMD EPYC), summing to 32 min.", "r²SCAN+U single point with band energies (36 atoms, 32 k-points, bands at 1 k-point, spin-polarised): 27 s on 4 vCPUs (AMD EPYC).", "r²SCAN+U single point with band energies (180 atoms, 36 k-points, bands at 12 k-points, spin-polarised, cell with vacuum): 17 min on 32 vCPUs (AMD EPYC).", "HSE06 single point with band energies (36 atoms, 32 k-points, bands at 3 k-points, spin-polarised): 49 s on 32 vCPUs (AMD EPYC).", "HSE06 single point (108 atoms, 4 k-points, spin-polarised, cell with vacuum): 11 min on 16 vCPUs (AMD EPYC).", "HSE06 single point (108 atoms, 6 k-points, spin-polarised, cell with vacuum): 49 min on 32 vCPUs (Intel Xeon).", "Together these used 112 vCPU-hours.", "These runs were for 4 cuts of its faces together."]}}